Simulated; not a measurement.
{"formula": "GeIrSe4", "space_group": "C2/m", "property": "optical response and colour of a metal", "method": {"name": "r²SCAN+rVV10", "program": "dft", "known_error": "In our tests on 21 metals, its reflectance near 633 nm missed the measured one by 4 percentage points in the median, but by 19 to 28 in copper, TiN and AuAl₂, and in an earlier test by 38 in VN."}, "notes": ["The spectrum is that of independent particles, without local fields or spin–orbit coupling. The free electrons' damping isn't calculated, but taken as 0.1 eV. The transitions between bands are smeared by 0.1 eV, and their lifetimes, which would smooth peaks and dips, are left out.", "A reflectance is a flat surface's at normal incidence, and the colour is that of its mirror reflection in daylight. They and ε are means over polarisations. The film is free-standing and has that mean ε, and the sunlight is AM1.5G. The sphere is far smaller than the wavelength, and a value for a range is a mean over photon energy.", "Local fields would change ε most for light polarised perpendicular to its layers.", "The lowest plasmon is taken as the first energy at which ε₁ rises through zero with an ε₂ under 2, or under 5 if that zero is sharp. The strongest peak of energy loss can lie far higher."], "values": {"unscreened_plasma_energy_of_free_electrons_eV": 2.47, "least_unscreened_plasma_energy_over_polarisations_eV": 1.84, "polarisation_of_plasmon_and_onset": "in the direction in which the crystal conducts best", "lowest_plasmon_eV": 1.23, "interband_onset_eV": null, "width_of_clear_window_above_plasmon_eV": 0.0, "reflectance_percent": {"450 nm": 37, "550 nm": 37, "633 nm": 36, "650 nm": 36}, "permittivity_at_633_nm": {"ε1": 13, "ε2": 7.2}, "interband_ε2": {"0.5 eV": 22, "0.75 eV": 13, "1 eV": 9.5, "1.25 eV": 4.4, "1.5 eV": 2.1, "2 eV": 7.5, "3 eV": 12, "5 eV": 9.4}, "colour_CIELAB": {"L*": 67, "a*": -2, "b*": -1, "C*": 2}, "sunlight_absorbed_by_an_opaque_piece_percent": 62, "daylight_through_a_10_nm_film_percent": 39, "width_of_hyperbolic_range_eV": 0.0, "absorption_of_a_small_sphere_in_water_um2_per_um3": {"400 to 700 nm": 7.9, "700 to 1350 nm": 7.3}, "mean_interband_ε2_from_800_to_2500_nm": 9.4}, "structure": {"cell": {"a": 11.465, "b": 3.634, "c": 6.394, "beta": 102.11}, "sites": [["Ge", "2a", 0, 0, 0], ["Ir", "2d", 0, 0.5, 0.5], ["Se", "4i", 0.119, 0, 0.3824], ["Se", "4i", 0.3743, 0, 0.137]], "relaxed_in": "r²SCAN+rVV10", "starting_structure": "a calculated one from the Alexandria database"}, "ground_state": {"method": "r²SCAN+rVV10", "program": "dft", "energy_above_hull_meV_per_atom": 70, "magnetic_order": "none"}, "notes_on_the_results": {"notes": ["The free electrons' plasma energy is 2.47 eV (3.2 along b, 2.2 at 16° from c and 1.8 at 28° from a). The plasmon is given for light polarised in the direction in which the crystal conducts best. With the transitions between bands, the lowest plasmon lies at 1.23 eV, where that polarisation's ε₁ rises through zero and ε₂, with the free electrons' part, is 2.8. With such a loss a zero counts only if its width is under a fifth of its energy, and this one's width is 0.18 eV, which depends on the assumed damping.", "Up to 8 eV, the mean ε₂ of the transitions between bands has a local peak of 15 at 3.4 eV. For light polarised in the direction in which the crystal conducts best, the ε₂ of the transitions between bands is already over 1 at 0.3 eV, the lowest energy that is looked at, so no onset is given. It is over 1 at the plasmon, so no clear window, in which it would stay under 1, opens there.", "At 633 nm, depending on the polarisation, the reflectance runs from 32 to 38%, a contrast of 7 points by the unrounded values.", "Between 0.5 and 5 eV, a small sphere of it in water absorbs with its most prominent peak at 1.16 eV, where its cross-section for each volume is 16 μm² per μm³ and ε is −2.3 + 3.6i for the polarisation that absorbs most. By 5 eV that cross-section has risen further, to 38. The sphere's plasmon needs ε₁ near −3.5 and a small ε₂.", "From 5.27 eV to 7.05 eV, ε₁ is negative for one polarisation and positive for another, and that is the widest of several such stretches. But to count as hyperbolic it has to be larger in size than ε₂ in both, and no such range is 0.05 eV wide. Within that stretch it comes nearest at 6.42 eV, where ε is −2.0 + 8.5i along b and 2.4 + 9.7i nearly perpendicular to the bc plane."]}, "run_times": {"this_property": ["r²SCAN+rVV10 single point with independent-particle optics (6 atoms, 540 k-points, 270-point k-mesh for the optics, 91 bands, k·p interpolation between the k-points): 22 s on 16 vCPUs (AMD EPYC)."]}}